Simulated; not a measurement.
{"formula": "La2Rh3ZnP4", "space_group": "P-4m2", "property": "electric field gradients and quadrupole couplings", "method": {"name": "r²SCAN", "program": "dft", "known_error": "In our tests on 74 crystals, 83 quadrupole couplings of various elements lay typically 10% from the measured ones, and within 25% four times in five, though small ones can be far off."}, "notes": ["The gradients are for atoms at rest. Vzz is the tensor's principal value of largest size. A coupling is the size of eQVzz/h, for the isotope's tabulated quadrupole moment Q (Stone, IAEA, INDC(NDS)-0833, 2021). A site's number counts its element's sites in the structure's order."], "caution": "Some of these results are doubtful; see the notes after them.", "structure": {"cell": {"a": 4.222, "c": 9.682}, "sites": [["La", "2g", 0, 0.5, 0.2586], ["Rh", "1a", 0, 0, 0], ["Rh", "2g", 0, 0.5, 0.6081], ["Zn", "1b", 0.5, 0.5, 0], ["P", "1c", 0.5, 0.5, 0.5], ["P", "1d", 0, 0, 0.5], ["P", "2g", 0, 0.5, 0.8603]], "relaxed_in": "r²SCAN", "starting_structure": "a calculated one from the Alexandria database"}, "values": {"sites": {"La": {"Vzz_1e21_V_per_m2": 1.98, "asymmetry": 0.85, "Vzz_axis": "at right angles to c", "isotope": "139La", "quadrupole_coupling_size_MHz": 9.88, "highest_NQR_line_MHz": 1.95}, "Rh1": {"Vzz_1e21_V_per_m2": -2.19, "asymmetry": 0.0}, "Rh2": {"Vzz_1e21_V_per_m2": -3.85, "asymmetry": 0.48}, "Zn": {"Vzz_1e21_V_per_m2": -0.72, "asymmetry": 0.0, "isotope": "67Zn", "quadrupole_coupling_size_MHz": 2.13, "highest_NQR_line_MHz": 0.639}, "P1": {"Vzz_1e21_V_per_m2": -3.75, "asymmetry": 0.0}, "P2": {"Vzz_1e21_V_per_m2": -4.32, "asymmetry": 0.0}, "P3": {"Vzz_1e21_V_per_m2": -1.88, "asymmetry": 0.05}}}, "ground_state": {"method": "r²SCAN", "program": "dft", "energy_above_hull_meV_per_atom": 42, "magnetic_order": "none"}, "notes_on_the_results": {"notes": ["At Rh1, Rh2, Zn, P1, P2 and P3, a coarser mesh of k-points may change the gradient by up to a quarter, or by 0.04 × 10²¹ V/m² where it is small.", "Where the asymmetry is near 1, Vzz's sign and axis say little."]}, "run_times": {"this_property": ["r²SCAN single point with electric field gradients, 2 runs (10 atoms): 16 s (1,152 k-points) and 24 s (2,352 k-points) on 16 vCPUs (AMD EPYC)."]}}